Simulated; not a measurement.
{"series": "Ions by the loss of Me from OsMeₙ, in the gas", "what_changes": "the number of Me ligands, n", "about": "These values are gathered from the members' own records, and the series may have further members that aren't given here. A pair of members is compared in the methods that have both. The methods disagree on it if two put it in opposite orders, each by more than any stated margin, and it's otherwise too close to tell if one is within that margin. Signs are counted likewise. A percentage is null where the mean size is within the margin. Agreement between methods doesn't show that they're right.", "quantities": [{"quantity": "the threshold at 0 K of dissociative attachment, with the electron on what is lost, in eV", "methods_and_checks": ["A threshold is the least energy that an electron has to bring for the parts at rest, with no barrier or resonance calculated, and a negative one means that the step gives out energy. Single points in PySCF, in a triple-zeta basis with diffuse functions (quadruple zeta for CCSD(T)), on ωB97X-D3(BJ) structures, with a shared spin–orbit shift and, unless the value is vertical, zero-point energy. A member may never have been made. Each ion has the lowest form that any start reached. Other isomers weren't searched for, and may lie lower. Thresholds of attachment aren't checked against measurements."], "members": [{"member": "e⁻ + OsMe → Os + CH3⁻", "ωB97M-V": 2.37, "PBE0-D3(BJ)": 2.69, "r²SCAN-D4": 2.83, "B2GP-PLYP-D3(BJ)": 2.53, "CCSD(T)": 2.31}, {"member": "e⁻ + OsMe2 → OsMe + CH3⁻", "ωB97M-V": 2.63, "PBE0-D3(BJ)": 2.81, "r²SCAN-D4": 2.84, "B2GP-PLYP-D3(BJ)": 2.75, "CCSD(T)": 2.58}, {"member": "e⁻ + OsMe3 → OsMe2 + CH3⁻", "ωB97M-V": 2.54, "PBE0-D3(BJ)": 2.76, "r²SCAN-D4": 2.72, "B2GP-PLYP-D3(BJ)": 2.67, "CCSD(T)": 2.52}, {"member": "e⁻ + OsMe4 → OsMe3 + CH3⁻", "ωB97M-V": 2.86, "PBE0-D3(BJ)": 3.02, "r²SCAN-D4": 3.02, "B2GP-PLYP-D3(BJ)": 3.05, "CCSD(T)": 2.92}], "agreement": {"margin": 0.05, "all methods": {"on_each_member's_sign": {"agree": 4, "disagree": 0}, "on_each_pair's_order": {"agree": 3, "disagree": 1, "too_close_to_tell": 2}}, "PBE0-D3(BJ) against ωB97M-V": {"on_each_member's_sign": {"agree": 4, "disagree": 0}, "on_each_pair's_order": {"agree": 5, "disagree": 0, "too_close_to_tell": 1}, "mean_difference": 0.22, "mean_absolute_difference_as_percent_of_the_mean_size": 8.5, "mean_absolute_difference_in_changes_between_members_as_percent_of_their_mean_size": 33.3}, "r²SCAN-D4 against ωB97M-V": {"on_each_member's_sign": {"agree": 4, "disagree": 0}, "on_each_pair's_order": {"agree": 4, "disagree": 1, "too_close_to_tell": 1}, "mean_difference": 0.253, "mean_absolute_difference_as_percent_of_the_mean_size": 9.7, "mean_absolute_difference_in_changes_between_members_as_percent_of_their_mean_size": 59.6}, "B2GP-PLYP-D3(BJ) against ωB97M-V": {"on_each_member's_sign": {"agree": 4, "disagree": 0}, "on_each_pair's_order": {"agree": 6, "disagree": 0}, "mean_difference": 0.15, "mean_absolute_difference_as_percent_of_the_mean_size": 5.8, "mean_absolute_difference_in_changes_between_members_as_percent_of_their_mean_size": 15.4}, "CCSD(T) against ωB97M-V": {"on_each_member's_sign": {"agree": 4, "disagree": 0}, "on_each_pair's_order": {"agree": 6, "disagree": 0}, "mean_difference": -0.0175, "mean_absolute_difference_as_percent_of_the_mean_size": 1.8, "mean_absolute_difference_in_changes_between_members_as_percent_of_their_mean_size": 25.0}}}, {"quantity": "the threshold at 0 K of dissociative ionisation, in eV", "methods_and_checks": ["A threshold is the least energy that an electron has to bring for the parts at rest, with no barrier or resonance calculated, and a negative one means that the step gives out energy. Single points in PySCF, in a triple-zeta basis with diffuse functions (quadruple zeta for CCSD(T)), on ωB97X-D3(BJ) structures, with a shared spin–orbit shift and, unless the value is vertical, zero-point energy. A member may never have been made. Each ion has the lowest form that any start reached. Other isomers weren't searched for, and may lie lower. The check that follows covers only the members that are marked as within it. On 16 measured thresholds of dissociative ionisation (of halomethanes, three hydrides and three carbonyls), ωB97M-V is off by a mean of 0.25 eV (2.1%), which passes the limit of 3% that was set beforehand, as do its trends."], "members": [{"member": "e⁻ + OsMe → Os⁺ + CH3 + 2 e⁻", "ωB97M-V": 10.96, "PBE0-D3(BJ)": 10.8, "r²SCAN-D4": 10.93, "B2GP-PLYP-D3(BJ)": 10.88, "CCSD(T)": 10.7}, {"member": "e⁻ + OsMe2 → OsMe⁺ + CH3 + 2 e⁻", "ωB97M-V": 10.53, "PBE0-D3(BJ)": 10.42, "r²SCAN-D4": 10.5, "B2GP-PLYP-D3(BJ)": 10.53, "CCSD(T)": 10.45}, {"member": "e⁻ + OsMe3 → OsMe2⁺ + CH3 + 2 e⁻", "ωB97M-V": 10.09, "PBE0-D3(BJ)": 10.08, "r²SCAN-D4": 9.98, "B2GP-PLYP-D3(BJ)": 10.13, "CCSD(T)": 10.11}, {"member": "e⁻ + OsMe4 → OsMe3⁺ + CH3 + 2 e⁻", "ωB97M-V": 10.06, "PBE0-D3(BJ)": 10.01, "r²SCAN-D4": 9.84, "B2GP-PLYP-D3(BJ)": 10.12, "CCSD(T)": 10.15}], "agreement": {"margin": 0.05, "all methods": {"on_each_member's_sign": {"agree": 4, "disagree": 0}, "on_each_pair's_order": {"agree": 5, "disagree": 0, "too_close_to_tell": 1}}, "PBE0-D3(BJ) against ωB97M-V": {"on_each_member's_sign": {"agree": 4, "disagree": 0}, "on_each_pair's_order": {"agree": 5, "disagree": 0, "too_close_to_tell": 1}, "mean_difference": -0.0825, "mean_absolute_difference_as_percent_of_the_mean_size": 0.8, "mean_absolute_difference_in_changes_between_members_as_percent_of_their_mean_size": 16.2}, "r²SCAN-D4 against ωB97M-V": {"on_each_member's_sign": {"agree": 4, "disagree": 0}, "on_each_pair's_order": {"agree": 5, "disagree": 0, "too_close_to_tell": 1}, "mean_difference": -0.0975, "mean_absolute_difference_as_percent_of_the_mean_size": 0.9, "mean_absolute_difference_in_changes_between_members_as_percent_of_their_mean_size": 20.7}, "B2GP-PLYP-D3(BJ) against ωB97M-V": {"on_each_member's_sign": {"agree": 4, "disagree": 0}, "on_each_pair's_order": {"agree": 5, "disagree": 0, "too_close_to_tell": 1}, "mean_difference": 0.005, "mean_absolute_difference_as_percent_of_the_mean_size": 0.4, "mean_absolute_difference_in_changes_between_members_as_percent_of_their_mean_size": 14.6}, "CCSD(T) against ωB97M-V": {"on_each_member's_sign": {"agree": 4, "disagree": 0}, "on_each_pair's_order": {"agree": 5, "disagree": 0, "too_close_to_tell": 1}, "mean_difference": -0.0575, "mean_absolute_difference_as_percent_of_the_mean_size": 1.1, "mean_absolute_difference_in_changes_between_members_as_percent_of_their_mean_size": 36.6}}}, {"quantity": "the threshold at 0 K of dissociative attachment, with the electron on what remains, in eV", "methods_and_checks": ["A threshold is the least energy that an electron has to bring for the parts at rest, with no barrier or resonance calculated, and a negative one means that the step gives out energy. Single points in PySCF, in a triple-zeta basis with diffuse functions (quadruple zeta for CCSD(T)), on ωB97X-D3(BJ) structures, with a shared spin–orbit shift and, unless the value is vertical, zero-point energy. A member may never have been made. Each ion has the lowest form that any start reached. Other isomers weren't searched for, and may lie lower. Thresholds of attachment aren't checked against measurements."], "members": [{"member": "e⁻ + OsMe → Os⁻ + CH3", "ωB97M-V": 1.68, "PBE0-D3(BJ)": 1.59, "r²SCAN-D4": 1.53, "B2GP-PLYP-D3(BJ)": 1.59, "CCSD(T)": 1.45}, {"member": "e⁻ + OsMe2 → OsMe⁻ + CH3", "note": "The quintet of OsMe⁻ lies too close to its triplet to be sure of its spin. In the reference determinant of B2GP-PLYP-D3(BJ), OsMe⁻ is a mixture of spins (⟨S²⟩ is 2.32, against 2.00 for a pure triplet), which makes B2GP-PLYP-D3(BJ) less sure.", "ωB97M-V": 1.75, "PBE0-D3(BJ)": 1.71, "r²SCAN-D4": 1.63, "B2GP-PLYP-D3(BJ)": 1.75, "CCSD(T)": 1.52}, {"member": "e⁻ + OsMe3 → OsMe2⁻ + CH3", "ωB97M-V": 1.45, "PBE0-D3(BJ)": 1.73, "r²SCAN-D4": 1.73, "B2GP-PLYP-D3(BJ)": 1.6, "CCSD(T)": 1.38}, {"member": "e⁻ + OsMe4 → OsMe3⁻ + CH3", "ωB97M-V": 2.2, "PBE0-D3(BJ)": 2.26, "r²SCAN-D4": 2.16, "B2GP-PLYP-D3(BJ)": 2.12, "CCSD(T)": 1.98}], "agreement": {"margin": 0.05, "all methods": {"on_each_member's_sign": {"agree": 4, "disagree": 0}, "on_each_pair's_order": {"agree": 4, "disagree": 2}}, "PBE0-D3(BJ) against ωB97M-V": {"on_each_member's_sign": {"agree": 4, "disagree": 0}, "on_each_pair's_order": {"agree": 4, "disagree": 1, "too_close_to_tell": 1}, "mean_difference": 0.0525, "mean_absolute_difference_as_percent_of_the_mean_size": 6.6, "mean_absolute_difference_in_changes_between_members_as_percent_of_their_mean_size": 52.2}, "r²SCAN-D4 against ωB97M-V": {"on_each_member's_sign": {"agree": 4, "disagree": 0}, "on_each_pair's_order": {"agree": 4, "disagree": 2}, "mean_difference": -0.0075, "mean_absolute_difference_as_percent_of_the_mean_size": 8.3, "mean_absolute_difference_in_changes_between_members_as_percent_of_their_mean_size": 59.1}, "B2GP-PLYP-D3(BJ) against ωB97M-V": {"on_each_member's_sign": {"agree": 4, "disagree": 0}, "on_each_pair's_order": {"agree": 5, "disagree": 0, "too_close_to_tell": 1}, "mean_difference": -0.005, "mean_absolute_difference_as_percent_of_the_mean_size": 4.5, "mean_absolute_difference_in_changes_between_members_as_percent_of_their_mean_size": 34.5}, "CCSD(T) against ωB97M-V": {"on_each_member's_sign": {"agree": 4, "disagree": 0}, "on_each_pair's_order": {"agree": 6, "disagree": 0}, "mean_difference": -0.188, "mean_absolute_difference_as_percent_of_the_mean_size": 10.6, "mean_absolute_difference_in_changes_between_members_as_percent_of_their_mean_size": 21.1}}}]}